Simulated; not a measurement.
{"formula": "Ba2Zn5In", "space_group": "Cmcm", "property": "electric field gradients and quadrupole couplings", "method": {"name": "r²SCAN", "program": "dft", "known_error": "In our tests on 74 crystals, 83 quadrupole couplings of various elements lay typically 10% from the measured ones, and within 25% four times in five, though small ones can be far off."}, "notes": ["The gradients are for atoms at rest. Vzz is the tensor's principal value of largest size. A coupling is the size of eQVzz/h, for the isotope's tabulated quadrupole moment Q (Stone, IAEA, INDC(NDS)-0833, 2021). A site's number counts its element's sites in the structure's order.", "Spin–orbit coupling is left out, which can move the gradients at and beside In. In our tests it moved some heavy elements' by next to nothing, and Bi's in Bi₂Se₃ by over half."], "caution": "Some of these results are doubtful; see the notes after them.", "structure": {"cell": {"a": 4.624, "b": 18.319, "c": 9.614}, "sites": [["Ba", "4a", 0, 0, 0], ["Ba", "4c", 0, 0.2156, 0.25], ["Zn", "4c", 0, 0.4057, 0.25], ["Zn", "8f", 0, 0.1693, 0.6139], ["Zn", "8f", 0, 0.3527, 0.5023], ["In", "4c", 0, 0.5651, 0.25]], "relaxed_in": "r²SCAN", "starting_structure": "a guess, made by putting other elements into a known structure and scaling its cell"}, "values": {"sites": {"Ba1": {"Vzz_1e21_V_per_m2": -5.19, "asymmetry": 0.85, "isotope": "137Ba", "quadrupole_coupling_size_MHz": 29.6, "highest_NQR_line_MHz": 16.5}, "Ba2": {"Vzz_1e21_V_per_m2": -2.98, "asymmetry": 0.81, "isotope": "137Ba", "quadrupole_coupling_size_MHz": 17.0, "highest_NQR_line_MHz": 9.4}, "Zn1": {"Vzz_1e21_V_per_m2": 2.54, "asymmetry": 0.14, "isotope": "67Zn", "quadrupole_coupling_size_MHz": 7.49, "highest_NQR_line_MHz": 2.24}, "Zn2": {"Vzz_1e21_V_per_m2": 5.99, "asymmetry": 0.56, "isotope": "67Zn", "quadrupole_coupling_size_MHz": 17.7, "highest_NQR_line_MHz": 5.03}, "Zn3": {"Vzz_1e21_V_per_m2": 5.83, "asymmetry": 0.09, "isotope": "67Zn", "quadrupole_coupling_size_MHz": 17.2, "highest_NQR_line_MHz": 5.15}, "In": {"Vzz_1e21_V_per_m2": 10.5, "asymmetry": 0.06, "Vzz_axis": "along a", "isotope": "115In", "quadrupole_coupling_size_MHz": 197, "highest_NQR_line_MHz": 32.8}}}, "ground_state": {"method": "r²SCAN", "program": "dft", "energy_above_hull_meV_per_atom": 112, "magnetic_order": "none"}, "notes_on_the_results": {"notes": ["By Löwdin's projections, In's p orbital along the axis of Vzz holds 0.75 electrons, and the two across it 0.97 each on average. These counts move charge from anions to cations, so they compare only between sites with like neighbours, and to about 0.03 electron. In our tests such counts followed large changes of a gradient, but not always those of about 10%.", "At Ba1, Ba2, Zn1, Zn2 and Zn3, a coarser mesh of k-points may change the gradient by up to a quarter, or by 0.04 × 10²¹ V/m² where it is small.", "Where the asymmetry is near 1, Vzz's sign and axis say little."]}, "run_times": {"this_property": ["r²SCAN single point with electric field gradients, 2 runs (16 atoms): 25 s (270 k-points) and 40 s (540 k-points) on 16 vCPUs (Intel Xeon).", "r²SCAN single point (16 atoms, 270 k-points): 27 s on 16 vCPUs (Intel Xeon).", "Together these used 25 vCPU-minutes."]}}